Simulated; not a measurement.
{"formula": "RbKAgH3", "space_group": "P2_1/m", "property": "refractive index and optical absorption", "method": {"name": "r²SCAN by independent particles, moved to HSE06's gap, without excitons, local fields, phonons or spin–orbit coupling", "program": "dft", "known_error": "In our tests on 54 crystals with direct gaps over 1.2 eV, it missed the refractive index measured below the gap by 3% on average, while Abbe numbers were about a quarter too high, and absorption near the edge was often only half the measured."}, "notes": ["The onsets share the error of HSE06's gap. In our tests on 80 compounds of Cu or Ag, HSE06 missed the measured gap by 0.35 eV on average, and was usually too narrow.", "Coordinates of k are in the reciprocal axes of the conventional cell.", "The remaining notes are on the crystal's structure and ground state.", "The gap in r²SCAN is typically 20 to 30% too narrow, by our tests."], "structure": {"cell": {"a": 7.149, "b": 4.255, "c": 9.53, "beta": 105.66}, "sites": [["Rb", "2e", 0.0058, 0.25, 0.2915], ["K", "2e", 0.4645, 0.25, 0.6558], ["Ag", "2e", 0.3295, 0.25, 0.0162], ["H", "2e", 0.2512, 0.25, 0.8339], ["H", "2e", 0.3678, 0.25, 0.1983], ["H", "2e", 0.7557, 0.25, 0.5114]], "relaxed_in": "r²SCAN", "starting_structure": "a calculated one from the Alexandria database"}, "values": {"refractive_index_at_long_wavelengths": 1.75, "electronic_permittivity": 3.06, "refractive_index_at_589_nm": 1.84, "refractive_index_at_589_nm_by_polarisation": {"perpendicular to the ab plane": 1.74, "along a": 1.88, "along b": 1.89}, "birefringence_at_long_wavelengths": 0.083, "birefringence_at_589_nm": 0.142, "abbe_number": 10, "onset_of_direct_absorption_at_1_per_μm_eV": 3.34, "onset_above_band_gap_eV": 0.12, "onset_of_direct_absorption_at_10_per_μm_eV": 3.69, "direct_absorption_at_589_nm_per_μm": 0, "efficiency_of_an_ideal_solar_cell_0.5_μm_thick_by_direct_absorption_percent": 1.9}, "ground_state": {"method": "r²SCAN", "program": "dft", "energy_above_hull_meV_per_atom": 48, "magnetic_order": "none"}, "notes_on_the_results": {"notes": ["Every transition is moved up by 0.62 eV, which makes the least direct gap 3.33 eV, as in HSE06. The band gap in HSE06 is 3.22 eV, and without phonons nothing is absorbed between the two.", "The transition across r²SCAN's least direct gap, at a point near k = (0.5, 0.45, −0.5), is weak: its Kane energy 2|p|²/m is 0.78 eV, as a mean over polarisations. The first transition at that point whose mean Kane energy is 1 eV or more lies 0.37 eV higher.", "Some polarisation reaches 1 per μm at 3.33 eV, and at 3.50 eV all of them do, a spread of 0.17 eV. The first polarisation lies along b and the last nearly perpendicular to the ab plane, 90° apart.", "Up to 10 eV, the mean ε₂, smoothed by 0.1 eV, has peaks of 4.1 at 4.2 eV, 3.7 at 6.5 eV and 1.7 at 8.9 eV."]}, "run_times": {"this_property": ["HSE06 single point with band energies (12 atoms, 36 k-points, bands at 6 k-points): 16 s on 16 vCPUs (Intel Xeon).", "r²SCAN single point with independent-particle optics (12 atoms, 60 k-points, 30-point k-mesh for the optics, 92 bands, k·p interpolation between the k-points): 38 s on 4 vCPUs (Intel Xeon).", "r²SCAN single point with independent-particle optics (12 atoms, 60 k-points, 1 k-point for the optics, 24 empty bands): 16 s on 4 vCPUs (Intel Xeon).", "Together these used 7.9 vCPU-minutes."]}}